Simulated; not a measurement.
{"material": "amorphous Zr₄₆Hf₂₄Ti₁₆Lu₁₄ oxide", "nominal_atomic_percent": {"Hf": 8.19, "Lu": 4.78, "O": 65.87, "Ti": 5.46, "Zr": 15.7}, "how_its_cells_were_made": "The learned potential PET-MAD-S 1.6 cooled 6 melts of about 100 atoms (starting temperature 3800 to 4500 K) at 84 to 98 K/ps, with its pressure corrected to DFT's, to 45% of their starting temperature, and then to 300 K in a few ps. VASP, in r²SCAN+rVV10 without spin, then relaxed each glass's atoms and volume at 0 K. Springs kept the hot anions from pairing. So fast a quench leaves more disorder than a real glass has, and the composition may really crystallise or unmix.", "cells": 6, "density": {"method": "The volume that VASP's r²SCAN+rVV10 gave after the learned potential's quench.", "known_error": "It was 4% from the measured density (root mean square) in 45 oxide glasses and dense films.", "g_per_cm3": 6.71}, "thermal_conductivity": {"method": "Calculated by the harmonic theory of Allen and Feldman, in r²SCAN+rVV10 without spin, by our plane-wave PAW DFT code. That relaxed each cell's atoms again at its volume, to 0.003 eV/Å, and found its force constants by perturbation theory, at 500 eV and Γ. They were interpolated to 4×4×4 wavevectors, with the long-ranged forces of the Born charges. A mode's diffusivity sums its couplings to the others by the heat flux, and we gave that sum's delta function a Gaussian's standard deviation of 1.1 to 1.2 meV, which is four spacings of the lower half of the modes. The modes have Bose–Einstein statistics, and the structure is frozen at every temperature. Anharmonicity, the long free paths of sound waves, any electrons' heat and a film's interfaces are left out.", "known_error": "It usually reads low, and it failed its check on films. For about 55 bulk oxide glasses at room temperature, it gave a median 0.8 of the measured value, and 0.65 to 1.1 for eight in ten. About a quarter of those were measured as diffusivities, which we multiplied by our own heat capacities. For 19 oxide and nitride films the median was 0.8 too, but that range was 0.5 to 1.6, and it predicted the changes between one laboratory's films no better than assuming none. In–Zn and In–Ga–Zn oxides read 0.45 to 0.75, and no oxide of Hf or Zr could be checked. Other temperatures are nearly unchecked, and the cold values can be much lower still, as Si₃N₄'s was at 100 K.", "numerical_tests": "In tests on three to fourteen oxide cells each, other k-points, a higher cutoff or HSE06 moved the value at 300 K by under 2%. Twice the atoms moved Al₂O₃'s by 2%, and SiO₂'s by −1 ± 8%. VASP's force constants, with our own sum, agreed within 3% in two cells.", "at_300_k_w_per_m_k": 0.901, "its_standard_error_over_the_cells": 0.02, "by_cell_at_300_k_w_per_m_k": {"1": 0.902, "2": 0.927, "3": 0.838, "4": 0.889, "5": 0.881, "6": 0.97}, "thermal_diffusivity_at_300_k_mm2_per_s": 0.358, "by_temperature_w_per_m_k": {"100 K": 0.422, "150 K": 0.602, "200 K": 0.737, "250 K": 0.833, "300 K": 0.901, "400 K": 0.986, "500 K": 1.03, "600 K": 1.06}}, "minimum_thermal_conductivity": {"method": "Cahill and Pohl's formula, for comparison, with the speeds of sound from Voigt's averages of VASP's r²SCAN+rVV10 elastic constants. For those a learned potential proposed how the ions follow a strain.", "known_error": "For about 75 oxides and nitrides, the value at 300 K was a median 1.0 times the measured one, and 0.7 to 1.6 for eight in ten. Such cells' Young's moduli average about a fifth under the measured ones, so the speeds are probably a tenth low.", "longitudinal_and_transverse_speeds_km_per_s": [5.34, 2.78], "at_300_k_w_per_m_k": 0.99, "at_high_temperature_w_per_m_k": 1.1}, "thermodynamics": {"method": "Our harmonic sums over the same r²SCAN+rVV10 modes of our DFT code, at constant volume.", "known_error": "They weren't checked against measurements. They leave out anharmonicity, expansion, the glass transition and the configurational entropy.", "heat_capacity_j_per_g_k": {"100 K": 0.15, "150 K": 0.231, "200 K": 0.294, "250 K": 0.341, "300 K": 0.375, "400 K": 0.419, "500 K": 0.443, "600 K": 0.458}, "vibrational_entropy_at_300_k_j_per_k_and_mole_of_atoms": 19.5, "zero_point_energy_mev_per_atom": 68.1}, "vibrations": {"method": "Our sums over the same harmonic r²SCAN+rVV10 modes and Allen–Feldman diffusivities of our DFT code, with the cells pooled. A participation ratio is 1 where all atoms share a mode's energy equally.", "known_error": "They weren't checked against measurements. In four cells of various glasses, VASP's wavenumbers agreed within about 5 cm⁻¹ (root mean square). So small a cell describes the lowest band poorly, and overstates a localised mode's participation ratio.", "columns": ["per cent of the modes", "their mean diffusivity in mm²/s", "per cent of the conductivity at 300 K", "their mean participation ratio at Γ", "per cent of the infrared intensity at Γ, by the Born charges of every cell"], "by_wavenumber_per_cm": {"0 to 50": [1.4, 0.978, 4.9, 0.21, 0.1], "50 to 100": [7.0, 0.507, 12.9, 0.2, 0.6], "100 to 150": [9.3, 0.4, 13.3, 0.27, 1.5], "150 to 200": [8.5, 0.377, 11.1, 0.36, 3.4], "200 to 250": [8.5, 0.337, 9.6, 0.4, 7.3], "250 to 300": [8.3, 0.33, 8.8, 0.42, 11.2], "300 to 350": [7.9, 0.311, 7.5, 0.42, 13.2], "350 to 400": [7.6, 0.327, 7.0, 0.39, 14.5], "400 to 450": [7.5, 0.325, 6.5, 0.37, 11.1], "450 to 500": [7.2, 0.316, 5.5, 0.35, 10.1], "500 to 550": [6.5, 0.28, 4.1, 0.33, 7.9], "550 to 600": [5.4, 0.271, 3.0, 0.29, 6.9], "600 to 650": [4.0, 0.286, 2.1, 0.3, 4.5], "650 to 700": [3.3, 0.283, 1.5, 0.29, 2.6], "700 to 750": [3.2, 0.297, 1.4, 0.25, 1.8], "750 to 800": [2.7, 0.204, 0.7, 0.16, 1.6], "800 to 850": [1.3, 0.12, 0.2, 0.09, 0.9], "850 to 900": [0.5, 0.072, 0.0, 0.04, 0.7], "900 to 950": [0.1, 0.05, 0.0, 0.02, 0.1]}}, "dielectric_response": {"method": "Perturbation theory in r²SCAN+rVV10 by our DFT code, on a shifted 2×2×2 mesh, with the ions' part from the harmonic modes at Γ. One soft mode can dominate that part in a cell, so these are medians over every cell.", "known_error": "These weren't themselves checked against measurements. In 356 oxide cells both constants were a median 2% above those of a method in VASP, whose static constant erred by about 25% against measured oxides. That one was 1.6 to 1.8 times too high for five of nine films with much La or Zr, and only 0.4 to 0.6 of the four highest measured constants, those of Nb₂O₅, SrTa₂O₆, LaLuO₃ and a bismuth borate.", "electronic_dielectric_constant": 4.58, "static_dielectric_constant": 20.8, "mean_born_charges_e": {"Hf": 5.07, "Lu": 3.92, "O": -2.52, "Ti": 4.63, "Zr": 5.13}}, "run_times": ["r²SCAN+rVV10 relaxation, perturbation theory with a field and Allen–Feldman sums in our DFT code, 6 runs (99 to 100 atoms): 662 to 805 s each on 16 vCPUs (AMD EPYC)."]}